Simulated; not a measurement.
{"formula": "MgAu3In", "space_group": "Cm", "property": "band gap", "method": {"name": "HSE06, without phonons or spin–orbit coupling", "program": "dft", "known_error": "In our tests HSE06 closed several narrow gaps, of up to 0.3 eV, and an optical one of 0.75 eV. A zero can also be false where the real crystal has a lower symmetry."}, "structure": {"cell": {"a": 9.358, "b": 3.968, "c": 6.705, "beta": 132.49}, "sites": [["Mg", "2a", 0, 0, 0], ["Au", "2a", 0.2268, 0, 0.8553], ["Au", "2a", 0.3805, 0, 0.6021], ["Au", "2a", 0.7751, 0, 0.2013], ["In", "2a", 0.5906, 0, 0.4366]], "relaxed_in": "r²SCAN", "starting_structure": "a calculated one from the Alexandria database"}, "values": {"band_gap_eV": 0.0, "band_gap_with_spin_orbit_eV": null}, "ground_state": {"method": "r²SCAN", "program": "dft", "energy_above_hull_meV_per_atom": 54, "band_gap_eV": 0.0, "band_gap_with_spin_orbit_eV": 0.0, "magnetic_order": "none"}, "notes_on_the_results": {"notes": ["HSE06 with spin–orbit coupling wasn't run, since so plain a metal would have no gap with it either."]}, "run_times": {"this_property": ["HSE06 single point with band energies (5 atoms, 196 k-points, bands at 8 k-points): 27 s on 16 vCPUs (Intel Xeon)."]}}